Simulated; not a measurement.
{"series": "on amorphous SiO₂ with 4.1 OH per nm²: first M(OEt)₅ binds at O–H and loses OEt as EtOH; and in this step the grafted group loses OEt as EtOH to another O–H", "what_changes": "the central atom M", "about": "These values are gathered from the members' own records, and the series may have further members that aren't given here. A pair of members is compared in the methods that have both. The methods disagree on it if two put it in opposite orders, each by more than any stated margin, and it's otherwise too close to tell if one is within that margin. Signs are counted likewise. A percentage is null where the mean size is within the margin. Agreement between methods doesn't show that they're right.", "quantities": [{"quantity": "the barrier from the lowest earlier minimum on the surface to the saddle, in eV", "methods_and_checks": ["Plane-wave PAW DFT on slabs in VASP 6.6.1, with no zero-point terms. A learned potential proposed the structures, r²SCAN+rVV10 converged them, and any other method is a single point on those. This sort of step missed our check against measurements. Against 4 measured apparent activation energies, of silanes with silica's OH and of water with Al–CH₃, with zero-point terms added, r²SCAN+rVV10 was off by 0.27 eV on average (31% of their mean size), and too low in 2. On the same structures the error was 0.26 eV (30%) in HSE06-D3(BJ), 0.28 eV (33%) in rev-vdW-DF2, 0.48 eV (56%) in RPBE. Of 5 differences over 0.3 eV between those cases, r²SCAN+rVV10 had the right sign in 3, and was off by 0.45 eV (55%) on average. One reference was measured in supercritical CO₂, and one is our slope through two measured rates. No barrier of a metal precursor, or on a nitride, was checked. As a rough test of energies, one molecule's ligand exchanges in r²SCAN+rVV10 released this share of a whole cycle's measured heat, which includes the film's condensation: 72% for Al₂O₃. These checks, and any counts of repeated searches, are from calculations in our DFT code, another code. On our DFT code's structures for 81 cases, VASP's barriers and energies differed from that code's by a mean 0.016 eV in r²SCAN+rVV10 (1.4% of their mean size), by 0.009 eV or less in HSE06-D3(BJ) and RPBE (under 1%), and by 0.031 eV in rev-vdW-DF2 (3%). In the 38 quickest of 64 cases that were repeated whole, r²SCAN+rVV10's values differed by a median 0.013 eV (1%). But three of those searches ended with another path or site, and had values up to fourfold, or 1.5 eV, apart. RPBE has no dispersion term, so can put a state that dispersion binds, as it does a large adsorbed molecule, far too high. The methods' agreement is therefore also counted without it. A value “on a cluster” is a hybrid's on the slab, corrected to the named method on a cluster that is cut from it, and so isn't independent of that hybrid's."], "members": [{"member": "Nb", "note": "Its first exchange was kept to paired silanols, and so may be at another site than that exchange's own record has. It lies at whichever site of one amorphous patch its own search chose, so a difference from another member can be that of their sites.", "r²SCAN+rVV10": 0.34, "CCSD(T) on a cluster": 0.4, "HSE06-D3(BJ)": 0.34, "rev-vdW-DF2": 0.31, "RPBE": 0.37, "ωB97M-V on a cluster": 0.41}, {"member": "Ta", "note": "Its first exchange was kept to paired silanols, and so may be at another site than that exchange's own record has. It lies at whichever site of one amorphous patch its own search chose, so a difference from another member can be that of their sites.", "r²SCAN+rVV10": 0.33, "HSE06-D3(BJ)": 0.36, "rev-vdW-DF2": 0.34, "RPBE": 0.62, "ωB97M-V on a cluster": 0.44}], "agreement": {"margin": 0.03, "all methods but CCSD(T) on a cluster and RPBE and ωB97M-V on a cluster": {"on_each_member's_sign": {"agree": 2, "disagree": 0}, "on_each_pair's_order": {"agree": 0, "disagree": 0, "too_close_to_tell": 1}}, "all methods": {"on_each_member's_sign": {"agree": 2, "disagree": 0}, "on_each_pair's_order": {"agree": 0, "disagree": 0, "too_close_to_tell": 1}}, "HSE06-D3(BJ) against r²SCAN+rVV10": {"on_each_member's_sign": {"agree": 2, "disagree": 0}, "on_each_pair's_order": {"agree": 0, "disagree": 0, "too_close_to_tell": 1}, "mean_difference": 0.015, "mean_absolute_difference_as_percent_of_the_mean_size": 4.5, "mean_absolute_difference_in_changes_between_members_as_percent_of_their_mean_size": null}, "rev-vdW-DF2 against r²SCAN+rVV10": {"on_each_member's_sign": {"agree": 2, "disagree": 0}, "on_each_pair's_order": {"agree": 0, "disagree": 0, "too_close_to_tell": 1}, "mean_difference": -0.01, "mean_absolute_difference_as_percent_of_the_mean_size": 6.0, "mean_absolute_difference_in_changes_between_members_as_percent_of_their_mean_size": null}, "RPBE against r²SCAN+rVV10": {"on_each_member's_sign": {"agree": 2, "disagree": 0}, "on_each_pair's_order": {"agree": 0, "disagree": 0, "too_close_to_tell": 1}, "mean_difference": 0.16, "mean_absolute_difference_as_percent_of_the_mean_size": 47.8, "mean_absolute_difference_in_changes_between_members_as_percent_of_their_mean_size": null}, "ωB97M-V on a cluster against r²SCAN+rVV10": {"on_each_member's_sign": {"agree": 2, "disagree": 0}, "on_each_pair's_order": {"agree": 0, "disagree": 0, "too_close_to_tell": 1}, "mean_difference": 0.09, "mean_absolute_difference_as_percent_of_the_mean_size": 26.9, "mean_absolute_difference_in_changes_between_members_as_percent_of_their_mean_size": null}}}, {"quantity": "the largest rise on the whole way from the reactants to the products, any desorption included, in eV", "methods_and_checks": ["Plane-wave PAW DFT on slabs in VASP 6.6.1, with no zero-point terms. A learned potential proposed the structures, r²SCAN+rVV10 converged them, and any other method is a single point on those. This sort of step missed our check against measurements. Against 4 measured apparent activation energies, of silanes with silica's OH and of water with Al–CH₃, with zero-point terms added, r²SCAN+rVV10 was off by 0.27 eV on average (31% of their mean size), and too low in 2. On the same structures the error was 0.26 eV (30%) in HSE06-D3(BJ), 0.28 eV (33%) in rev-vdW-DF2, 0.48 eV (56%) in RPBE. Of 5 differences over 0.3 eV between those cases, r²SCAN+rVV10 had the right sign in 3, and was off by 0.45 eV (55%) on average. One reference was measured in supercritical CO₂, and one is our slope through two measured rates. No barrier of a metal precursor, or on a nitride, was checked. As a rough test of energies, one molecule's ligand exchanges in r²SCAN+rVV10 released this share of a whole cycle's measured heat, which includes the film's condensation: 72% for Al₂O₃. These checks, and any counts of repeated searches, are from calculations in our DFT code, another code. On our DFT code's structures for 81 cases, VASP's barriers and energies differed from that code's by a mean 0.016 eV in r²SCAN+rVV10 (1.4% of their mean size), by 0.009 eV or less in HSE06-D3(BJ) and RPBE (under 1%), and by 0.031 eV in rev-vdW-DF2 (3%). In the 38 quickest of 64 cases that were repeated whole, r²SCAN+rVV10's values differed by a median 0.013 eV (1%). But three of those searches ended with another path or site, and had values up to fourfold, or 1.5 eV, apart. RPBE has no dispersion term, so can put a state that dispersion binds, as it does a large adsorbed molecule, far too high. The methods' agreement is therefore also counted without it. A value “on a cluster” is a hybrid's on the slab, corrected to the named method on a cluster that is cut from it, and so isn't independent of that hybrid's."], "members": [{"member": "Nb", "note": "Its first exchange was kept to paired silanols, and so may be at another site than that exchange's own record has. It lies at whichever site of one amorphous patch its own search chose, so a difference from another member can be that of their sites.", "r²SCAN+rVV10": 1.42, "CCSD(T) on a cluster": 1.45, "HSE06-D3(BJ)": 1.32, "rev-vdW-DF2": 1.32, "RPBE": 0.37, "ωB97M-V on a cluster": 1.42}, {"member": "Ta", "note": "Its first exchange was kept to paired silanols, and so may be at another site than that exchange's own record has. It lies at whichever site of one amorphous patch its own search chose, so a difference from another member can be that of their sites.", "r²SCAN+rVV10": 1.03, "HSE06-D3(BJ)": 0.89, "rev-vdW-DF2": 0.88, "RPBE": 0.62, "ωB97M-V on a cluster": 1.0}], "agreement": {"margin": 0.03, "all methods but CCSD(T) on a cluster and RPBE and ωB97M-V on a cluster": {"on_each_member's_sign": {"agree": 2, "disagree": 0}, "on_each_pair's_order": {"agree": 1, "disagree": 0}}, "all methods": {"on_each_member's_sign": {"agree": 2, "disagree": 0}, "on_each_pair's_order": {"agree": 0, "disagree": 1}}, "HSE06-D3(BJ) against r²SCAN+rVV10": {"on_each_member's_sign": {"agree": 2, "disagree": 0}, "on_each_pair's_order": {"agree": 1, "disagree": 0}, "mean_difference": -0.12, "mean_absolute_difference_as_percent_of_the_mean_size": 9.8, "mean_absolute_difference_in_changes_between_members_as_percent_of_their_mean_size": 10.3}, "rev-vdW-DF2 against r²SCAN+rVV10": {"on_each_member's_sign": {"agree": 2, "disagree": 0}, "on_each_pair's_order": {"agree": 1, "disagree": 0}, "mean_difference": -0.125, "mean_absolute_difference_as_percent_of_the_mean_size": 10.2, "mean_absolute_difference_in_changes_between_members_as_percent_of_their_mean_size": 12.8}, "RPBE against r²SCAN+rVV10": {"on_each_member's_sign": {"agree": 2, "disagree": 0}, "on_each_pair's_order": {"agree": 0, "disagree": 1}, "mean_difference": -0.73, "mean_absolute_difference_as_percent_of_the_mean_size": 59.6, "mean_absolute_difference_in_changes_between_members_as_percent_of_their_mean_size": 164.1}, "ωB97M-V on a cluster against r²SCAN+rVV10": {"on_each_member's_sign": {"agree": 2, "disagree": 0}, "on_each_pair's_order": {"agree": 1, "disagree": 0}, "mean_difference": -0.015, "mean_absolute_difference_as_percent_of_the_mean_size": 1.2, "mean_absolute_difference_in_changes_between_members_as_percent_of_their_mean_size": 7.7}}}, {"quantity": "the reaction energy, in eV", "methods_and_checks": ["Plane-wave PAW DFT on slabs in VASP 6.6.1, with no zero-point terms. A learned potential proposed the structures, r²SCAN+rVV10 converged them, and any other method is a single point on those. This sort of step missed our check against measurements. Against 4 measured apparent activation energies, of silanes with silica's OH and of water with Al–CH₃, with zero-point terms added, r²SCAN+rVV10 was off by 0.27 eV on average (31% of their mean size), and too low in 2. On the same structures the error was 0.26 eV (30%) in HSE06-D3(BJ), 0.28 eV (33%) in rev-vdW-DF2, 0.48 eV (56%) in RPBE. Of 5 differences over 0.3 eV between those cases, r²SCAN+rVV10 had the right sign in 3, and was off by 0.45 eV (55%) on average. One reference was measured in supercritical CO₂, and one is our slope through two measured rates. No barrier of a metal precursor, or on a nitride, was checked. As a rough test of energies, one molecule's ligand exchanges in r²SCAN+rVV10 released this share of a whole cycle's measured heat, which includes the film's condensation: 72% for Al₂O₃. These checks, and any counts of repeated searches, are from calculations in our DFT code, another code. On our DFT code's structures for 81 cases, VASP's barriers and energies differed from that code's by a mean 0.016 eV in r²SCAN+rVV10 (1.4% of their mean size), by 0.009 eV or less in HSE06-D3(BJ) and RPBE (under 1%), and by 0.031 eV in rev-vdW-DF2 (3%). In the 38 quickest of 64 cases that were repeated whole, r²SCAN+rVV10's values differed by a median 0.013 eV (1%). But three of those searches ended with another path or site, and had values up to fourfold, or 1.5 eV, apart. RPBE has no dispersion term, so can put a state that dispersion binds, as it does a large adsorbed molecule, far too high. The methods' agreement is therefore also counted without it. A value “on a cluster” is a hybrid's on the slab, corrected to the named method on a cluster that is cut from it, and so isn't independent of that hybrid's."], "members": [{"member": "Nb", "note": "In RPBE another of its products lies lower. Its first exchange was kept to paired silanols, and so may be at another site than that exchange's own record has. It lies at whichever site of one amorphous patch its own search chose, so a difference from another member can be that of their sites.", "r²SCAN+rVV10": 0.67, "HSE06-D3(BJ)": 0.54, "rev-vdW-DF2": 0.59, "RPBE": 0.15}, {"member": "Ta", "note": "Its first exchange was kept to paired silanols, and so may be at another site than that exchange's own record has. It lies at whichever site of one amorphous patch its own search chose, so a difference from another member can be that of their sites.", "r²SCAN+rVV10": 0.74, "HSE06-D3(BJ)": 0.59, "rev-vdW-DF2": 0.65, "RPBE": -0.27}], "agreement": {"margin": 0.03, "all methods but RPBE": {"on_each_member's_sign": {"agree": 2, "disagree": 0}, "on_each_pair's_order": {"agree": 1, "disagree": 0}}, "all methods": {"on_each_member's_sign": {"agree": 1, "disagree": 1}, "on_each_pair's_order": {"agree": 0, "disagree": 1}}, "HSE06-D3(BJ) against r²SCAN+rVV10": {"on_each_member's_sign": {"agree": 2, "disagree": 0}, "on_each_pair's_order": {"agree": 1, "disagree": 0}, "mean_difference": -0.14, "mean_absolute_difference_as_percent_of_the_mean_size": 19.9, "mean_absolute_difference_in_changes_between_members_as_percent_of_their_mean_size": 28.6}, "rev-vdW-DF2 against r²SCAN+rVV10": {"on_each_member's_sign": {"agree": 2, "disagree": 0}, "on_each_pair's_order": {"agree": 1, "disagree": 0}, "mean_difference": -0.085, "mean_absolute_difference_as_percent_of_the_mean_size": 12.1, "mean_absolute_difference_in_changes_between_members_as_percent_of_their_mean_size": 14.3}, "RPBE against r²SCAN+rVV10": {"on_each_member's_sign": {"agree": 1, "disagree": 1}, "on_each_pair's_order": {"agree": 0, "disagree": 1}, "mean_difference": -0.765, "mean_absolute_difference_as_percent_of_the_mean_size": 108.5, "mean_absolute_difference_in_changes_between_members_as_percent_of_their_mean_size": 700.0}}}]}